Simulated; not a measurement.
{"formula": "BaAg2SiSe2S2", "space_group": "C2", "property": "dielectric response", "method": {"name": "r²SCAN perturbation theory for the field, and r²SCAN+rVV10 finite displacements for the vibrations, at 0 K", "program": "dft", "known_error": "In our tests against measurements, in r²SCAN, electronic permittivities over 5, in transition metals' compounds, were typically 16% too high (12 crystals), and static ones under 20 in those compounds were 13% off (10, mostly measured at room temperature)."}, "notes": ["In our tests on crystals that have gaps under 1.5 eV and no Pb or Bi, the electronic permittivity was up to 40% off.", "The indices and the reflectance, at normal incidence, hold well below the gap and above the vibrations, and the polarisability is by Clausius and Mossotti's relation. A single permittivity is a mean over directions, and the single index and the reflectance follow from the mean electronic permittivity. The principal indices are listed lowest first, and the birefringence is their spread.", "Tensors have x along a and y in the plane of a and b, and a Born tensor is that of the atom at its site's listed position, with a row for each direction of the field.", "The listed frequencies are harmonic, at Γ and transverse, with each degenerate set given once. Stability away from Γ wasn't calculated.", "The static permittivity is for a cell that keeps its shape, so it leaves out any part from a piezoelectric strain.", "The remaining notes are on the crystal's structure and ground state.", "r²SCAN+rVV10 puts Cu's and Ag's filled d levels too high, so such a compound's gap is typically 0.6 to 1.1 eV too narrow, and can close."], "caution": "Some of these results are doubtful; see the notes after them.", "values": {"static_permittivity": 11.3, "electronic_permittivity": 6.17, "ionic_permittivity": 5.1, "refractive_index": 2.48, "principal_refractive_indices": [2.374, 2.508, 2.566], "birefringence": 0.192, "reflectance_below_the_gap": 0.181, "electronic_polarisability_Å3_per_formula_unit": 29.3, "static_permittivity_tensor": [[10.2, 0, -0.1], [0, 13.2, 0], [-0.1, 0, 10.5]], "electronic_permittivity_tensor": [[6.05, 0, -0.47], [0, 6.29, 0], [-0.47, 0, 6.17]], "born_charges_e": [{"site": "Ag", "mean": 1.08, "tensor": [[0.98, 0.08, -0.31], [0.21, 1.29, -0.08], [-0.33, -0.03, 0.98]]}, {"site": "Ba", "mean": 2.79, "tensor": [[2.85, 0, 0.27], [0, 2.92, 0], [0.25, 0, 2.6]]}, {"site": "Si", "mean": 2.8, "tensor": [[2.98, 0, -0.04], [0, 2.48, 0], [0, 0, 2.94]]}, {"site": "Se", "mean": -1.87, "tensor": [[-1.74, -0.14, 0.12], [-0.04, -1.94, 0.4], [0.06, 0.61, -1.94]]}, {"site": "S", "mean": -2.01, "tensor": [[-2.16, -0.78, 0.08], [-0.68, -2.06, 0.09], [0.14, 0.14, -1.81]]}], "infrared_active_frequencies_cm-1": [35, 40, 51, 52, 60, 77, 107, 108, 127, 127, 158, 161, 172, 182, 216, 254, 258, 308, 401, 482, 505], "permittivity_that_each_adds": [0.08, 0.1, 0.04, 0.2, 0.28, 1.33, 0.45, 0.88, 0.13, 0.52, 0.07, 0.02, 0.09, 0.02, 0.1, 0.12, 0.06, 0.02, 0.23, 0.16, 0.2], "other_optical_frequencies_cm-1": [], "highest_polar_longitudinal_frequency_cm-1": 531}, "structure": {"cell": {"a": 10.512, "b": 7.022, "c": 6.848, "beta": 129.98}, "sites": [["Ag", "4c", 0.1968, 0, 0.2116], ["Ba", "2a", 0, 0.4939, 0], ["Si", "2b", 0, 0.017, 0.5], ["Se", "4c", 0.1518, 0.817, 0.8416], ["S", "4c", 0.1547, 0.1906, 0.4742]], "relaxed_in": "r²SCAN+rVV10", "starting_structure": "a calculated one from the Open Quantum Materials Database"}, "ground_state": {"method": "r²SCAN+rVV10", "program": "dft", "energy_above_hull_meV_per_atom": 12, "magnetic_order": "none"}, "notes_on_the_results": {"notes": ["The least direct gap is only 1.28 eV in r²SCAN+rVV10, whose gaps are usually too narrow, so the electronic permittivity and the figures that grow with it may be too large. In our tests r²SCAN's ε∞ was 7% above measurement in GaAs, but 29% in Cu₂O, whose band edge has d states.", "Of the 5.10 that the ions add to the mean permittivity, 1.33 comes from the vibration at 77 cm⁻¹ (kinetic energy 59% Ag, 24% Se and 10% Ba), 0.88 from that at 108 cm⁻¹ (43% Ba, 31% Se and 17% S) and 0.52 from that at 127 cm⁻¹ (46% Se, 38% Ba and 15% S). The lowest vibration that adds 0.1 or more is at 52 cm⁻¹ (54% Ag and 31% Ba), and adds 0.20. The polar vibrations' mean frequency, weighted by what each adds and taken over inverse squares, is 90 cm⁻¹. That leaves out those under 40 cm⁻¹, which together add only 0.08.", "The lowest optical vibration's kinetic energy is 99% Ag, and the highest one's 61% Si and 39% S."]}, "run_times": {"this_property": ["r²SCAN+rVV10 finite-difference Γ-point phonons with their ground state (8 atoms, 5×5×5 k-mesh): 58 s on 16 vCPUs (AMD EPYC).", "r²SCAN DFPT permittivity and Born charges with their ground state (8 atoms, 5×5×5 k-mesh, further k-points of its own for the field's response): 51 s on 16 vCPUs (Intel Xeon).", "Together these used 29 vCPU-minutes."]}}